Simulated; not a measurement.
{"formula": "ScTi9N9", "space_group": "P-1", "property": "band gap", "method": {"name": "HSE06, without phonons or spin–orbit coupling", "program": "dft", "known_error": "In our tests HSE06 closed several narrow gaps, of up to 0.3 eV, and an optical one of 0.75 eV. A zero can also be false where the real crystal has a lower symmetry."}, "notes": ["The calculation keeps the crystal's symmetry, so it could miss a gap that needs orbitals or charges to order, or atoms to pair."], "structure": {"cell": {"a": 5.2, "b": 6.016, "c": 6.737, "alpha": 77.11, "beta": 75.06, "gamma": 73.17}, "sites": [["Sc", "1a", 0, 0, 0], ["Ti", "1c", 0, 0.5, 0], ["Ti", "2i", 0.1864, 0.297, 0.6015], ["Ti", "2i", 0.1913, 0.8074, 0.6059], ["Ti", "2i", 0.3924, 0.6034, 0.1905], ["Ti", "2i", 0.3968, 0.1009, 0.2067], ["N", "1f", 0.5, 0, 0.5], ["N", "2i", 0.098, 0.4005, 0.3006], ["N", "2i", 0.1016, 0.8974, 0.3066], ["N", "2i", 0.3065, 0.2051, 0.8962], ["N", "2i", 0.3067, 0.6933, 0.8984]], "relaxed_in": "r²SCAN", "starting_structure": "a calculated one from the Materials Project"}, "values": {"band_gap_eV": 0.0}, "ground_state": {"method": "r²SCAN", "program": "dft", "energy_above_hull_meV_per_atom": 18, "band_gap_eV": 0.0, "magnetic_order": "none"}, "run_times": {"this_property": ["HSE06 single point with band energies (19 atoms, 80 k-points, bands at 14 k-points): 6.3 min on 16 vCPUs (AMD EPYC).", "HSE06 single point (19 atoms, 80 k-points): 3.5 min on 16 vCPUs (AMD EPYC).", "Together these used 2.6 vCPU-hours."]}}